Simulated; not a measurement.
{"material": "amorphous SiO₂/largely crystalline HfO₂ with an oxide layer of B", "family": "dipole layers between amorphous silica and largely crystalline hafnia", "design": {"dopant": "B", "codopant": null, "share": 50}, "added_cations_1e14_per_cm2": {"B": 7.26}, "method": "Learned potentials made this structure. NEP89 quenched the two films, and PET-MAD relaxed them, and then, with every mass set to 25 u, melted the middle of the stack at 5000 K, held it at 3200 K for 4.5 ps, cooled it to 1400 K in 9 ps and then to 100 K, and relaxed it. r²SCAN at 500 eV (PAW, Γ point, dipole correction) then relaxed it for up to 12 steps, towards 0.12 eV/Å. Atoms tagged 0 stayed where the potentials put them, and those tagged 2 moved as one body. A threshold shift is the vacuum step of a blank, which is the same stack with a layer of HfO₂, less this stack's.", "check_against_measurements": "This method missed its check: for six elements, differences between mean shifts were 0.32 V off, where 0.25 was allowed and predicting no change gives 0.44. That supports a large change's direction, and not its size. The other quantities are unchecked. No measured shift was compared for B.", "limits": "There is no silicon channel, gate metal or fixed charge, and the layer was put at the interface by hand. The potentials have no explicit long-range electrostatics. PET-MAD's energies favour large dipoles more than r²SCAN's do, so it probably exaggerates differences between layers. The slab's free faces can set its gap.", "note": "This is one small glass. Its step scatters by about 0.8 V from glass to glass, so only the mean of many is a prediction. A state's shares are as the DFT code divides it among the atoms, and another division would give other shares.", "caution": "Some of these results are doubtful; see the notes after them.", "zero_of_the_shifts": "The blank only adds HfO₂ to HfO₂, which should shift nothing, yet its vacuum step lies 0.26 ± 0.05 V from that of the stack with no layer, for an unknown cause. So the zero of these shifts is unsure by about that much, and those from the blank were mostly more negative than the measured ones. This layer's mean shift is negative from the blank and positive from the stack with no layer, so the calculation doesn't show which way it moves a threshold.", "threshold_shift_of_all_cells_V": {"mean": -0.07, "standard_error": 0.08, "cells": 127, "mean_from_the_stack_with_no_layer": 0.189}, "r2SCAN": {"vacuum_step_hafnia_less_silica_eV": -1.758, "slab_gap_eV": 4.436, "highest_filled_state_shares": {"O": 0.95, "Si": 0.02, "Hf": 0.03, "B": 0.01}, "lowest_empty_state_shares": {"O": 0.38, "Si": 0.0, "Hf": 0.61, "B": 0.0}, "threshold_shift_V": -0.245, "largest_force_left_eV_per_angstrom": 0.058, "dopants": {"B": {"effective_coordination_number": 3.31, "oxygen_bond_angstrom": 1.409, "share_of_its_oxygens_on_Si": 0.42, "share_of_its_oxygens_on_Hf": 0.54}}, "Si_O_Si_bridges": 41, "oxygens_on_one_Si": 14, "O_O_bonds": 0}, "structure_from_the_learned_potentials": {"cell_angstrom": [10.5, 10.5, 29.0], "elements": "O O Si O Si Si Si O O O O Si O O O O O O O Si O Si O Si O Si Si O O Si O Si O O O O O Si O O Si O Si Si O O Si O O O O Si Si O O O Si O Si O O O O O O O O Si O Si Si O Hf O O Hf O Hf O O Hf O Hf O O O O O Hf Hf O O Hf O O O O Hf O O Hf O O O O O O O Hf Hf O O O O Hf O Hf O Hf Hf O O Hf Hf Hf O O Hf O O Hf O Hf O O O O Hf O Hf O O O O B O O B B O O O O O O O B B B B O O B O", "tags": "01110001101101101001010101101101101111000100010111111011000110001001110122111111122221211221121121211211112212212122222112221121222221112211212111111111111111111111", "positions_angstrom": [[1.367, 3.552, 9.12], [2.536, 3.467, 11.491], [6.706, 5.127, 9.675], [2.622, 2.184, 15.127], [2.68, 0.043, 7.325], [1.785, 3.06, 7.624], [7.221, 2.867, 6.009], [5.438, 7.432, 12.862], [1.435, 8.469, 14.135], [1.906, 1.447, 7.557], [8.895, 8.181, 10.613], [4.715, 6.86, 11.514], [5.672, 4.278, 8.712], [10.436, 6.483, 12.834], [3.596, 5.797, 12.031], [3.459, 10.0, 8.671], [1.077, 0.472, 13.097], [0.466, 3.497, 6.699], [2.461, 7.602, 8.651], [1.47, 3.284, 14.849], [6.526, 1.433, 5.608], [10.439, 7.673, 13.904], [8.234, 2.994, 7.361], [7.995, 9.603, 10.55], [9.153, 5.465, 6.631], [3.188, 4.369, 12.676], [10.145, 7.942, 16.685], [6.089, 9.77, 6.842], [9.364, 0.003, 10.79], [8.171, 10.014, 13.367], [8.081, 5.749, 8.95], [10.25, 9.119, 10.768], [0.197, 2.286, 11.372], [5.876, 3.805, 6.222], [9.304, 8.78, 13.495], [3.563, 10.38, 14.912], [5.799, 6.236, 10.471], [1.089, 3.508, 10.738], [10.291, 7.312, 7.944], [7.688, 7.738, 7.419], [4.943, 3.433, 7.532], [9.011, 0.91, 13.216], [8.811, 6.591, 7.752], [9.366, 3.856, 6.479], [3.839, 0.305, 6.177], [3.93, 8.079, 10.765], [5.399, 0.698, 6.574], [4.516, 3.666, 13.234], [0.374, 4.915, 11.15], [6.78, 5.53, 13.231], [3.164, 9.125, 18.354], [10.436, 1.597, 12.848], [7.494, 4.292, 12.475], [5.242, 8.067, 8.632], [7.22, 4.175, 10.879], [0.244, 2.699, 13.98], [3.756, 8.474, 9.203], [8.5, 3.417, 5.089], [6.584, 8.789, 8.009], [4.916, 1.093, 13.336], [10.279, 6.99, 15.37], [1.533, 9.385, 7.028], [3.312, 3.668, 7.322], [7.314, 9.8, 9.058], [7.176, 9.983, 14.619], [0.505, 9.265, 9.421], [5.182, 1.82, 7.764], [1.778, 9.553, 12.926], [6.955, 2.91, 13.143], [5.516, 2.542, 13.799], [1.046, 8.33, 8.207], [0.971, 8.784, 11.752], [8.389, 9.715, 22.376], [4.891, 0.651, 23.904], [6.614, 7.21, 14.916], [1.349, 0.017, 18.397], [1.353, 9.348, 20.205], [4.651, 5.556, 18.144], [8.412, 1.49, 19.508], [4.971, 9.477, 20.2], [9.95, 2.926, 19.751], [10.137, 5.583, 22.095], [1.385, 4.464, 22.38], [3.139, 0.327, 22.092], [3.138, 5.575, 22.086], [7.157, 10.016, 18.484], [10.139, 0.332, 22.084], [9.721, 7.054, 17.998], [3.193, 8.669, 16.395], [6.639, 7.051, 23.477], [1.387, 0.649, 23.905], [5.135, 9.347, 16.863], [4.884, 0.25, 18.531], [1.384, 3.092, 23.854], [3.755, 3.771, 18.009], [5.734, 2.669, 15.411], [4.884, 3.093, 23.858], [8.238, 5.709, 18.573], [3.137, 3.049, 21.898], [6.151, 1.944, 17.705], [6.56, 3.0, 19.58], [8.386, 5.903, 23.911], [2.098, 0.305, 16.576], [8.328, 6.978, 20.114], [1.105, 6.803, 19.914], [1.358, 4.271, 20.149], [10.138, 8.306, 21.898], [6.638, 8.304, 21.894], [6.666, 8.276, 19.693], [10.139, 7.053, 23.483], [4.888, 5.902, 23.9], [3.86, 6.855, 16.765], [10.139, 3.056, 21.897], [8.283, 4.204, 20.168], [3.139, 7.048, 23.473], [3.138, 8.301, 21.889], [10.14, 1.8, 23.478], [6.64, 0.332, 22.087], [6.639, 1.798, 23.482], [3.331, 2.905, 19.708], [7.001, 7.247, 17.865], [8.39, 0.65, 23.904], [1.388, 9.715, 22.376], [3.139, 1.798, 23.482], [10.071, 8.196, 19.799], [4.959, 4.199, 20.255], [8.388, 8.345, 23.85], [3.106, 7.826, 19.902], [4.888, 8.343, 23.848], [8.39, 3.091, 23.852], [4.888, 4.46, 22.379], [6.639, 5.579, 22.088], [8.389, 4.467, 22.382], [3.036, 0.997, 19.11], [7.246, 9.78, 11.98], [8.373, 9.556, 20.346], [1.39, 8.343, 23.849], [4.89, 9.714, 22.376], [5.114, 1.708, 20.0], [6.964, 8.701, 16.169], [1.39, 5.902, 23.906], [9.761, 10.027, 18.651], [6.633, 3.053, 21.901], [3.018, 5.867, 19.347], [3.055, 1.043, 15.835], [1.292, 5.307, 17.93], [3.356, 9.865, 12.673], [10.114, 5.303, 12.222], [5.388, 2.065, 16.568], [2.154, 4.474, 13.941], [6.558, 4.614, 18.211], [0.734, 3.838, 16.18], [8.935, 8.926, 16.37], [1.084, 8.569, 17.123], [5.026, 7.039, 19.602], [4.217, 1.34, 16.712], [0.454, 4.444, 17.347], [1.61, 5.54, 19.305], [6.297, 6.731, 13.688], [8.43, 0.006, 19.171], [0.751, 1.862, 18.869], [9.081, 4.522, 12.665], [4.006, 0.131, 13.62], [9.73, 4.189, 18.048]]}, "structure_after_r2SCAN": {"cell_angstrom": [10.5, 10.5, 29.0], "elements": "O O Si O Si Si Si O O O O Si O O O O O O O Si O Si O Si O Si Si O O Si O Si O O O O O Si O O Si O Si Si O O Si O O O O Si Si O O O Si O Si O O O O O O O O Si O Si Si O Hf O O Hf O Hf O O Hf O Hf O O O O O Hf Hf O O Hf O O O O Hf O O Hf O O O O O O O Hf Hf O O O O Hf O Hf O Hf Hf O O Hf Hf Hf O O Hf O O Hf O Hf O O O O Hf O Hf O O O O B O O B B O O O O O O O B B B B O O B O", "tags": "01110001101101101001010101101101101111000100010111111011000110001001110122111111122221211221121121211211112212212122222112221121222221112211212111111111111111111111", "positions_angstrom": [[1.367, 3.552, 9.12], [2.487, 3.559, 11.515], [6.685, 5.164, 9.672], [2.513, 2.489, 15.067], [2.68, 0.043, 7.325], [1.785, 3.06, 7.624], [7.221, 2.867, 6.009], [5.396, 7.537, 12.821], [1.419, 8.703, 14.144], [1.906, 1.447, 7.557], [8.891, 8.28, 10.672], [4.688, 6.94, 11.486], [5.672, 4.278, 8.712], [10.471, 6.695, 12.79], [3.51, 5.937, 11.959], [3.459, 10.0, 8.671], [1.046, 0.704, 13.121], [0.466, 3.497, 6.699], [2.461, 7.602, 8.651], [1.343, 3.564, 14.803], [6.526, 1.433, 5.608], [10.422, 7.887, 13.865], [8.234, 2.994, 7.361], [7.986, 9.692, 10.543], [9.153, 5.465, 6.631], [3.117, 4.535, 12.65], [9.999, 8.219, 16.622], [6.089, 9.77, 6.842], [9.347, 0.118, 10.708], [8.121, 10.195, 13.329], [8.081, 5.749, 8.95], [10.234, 9.239, 10.76], [0.119, 2.448, 11.354], [5.876, 3.805, 6.222], [9.267, 8.98, 13.471], [3.441, 10.686, 14.842], [5.756, 6.278, 10.447], [1.061, 3.628, 10.727], [10.291, 7.312, 7.944], [7.688, 7.738, 7.419], [4.943, 3.433, 7.532], [8.959, 1.084, 13.164], [8.811, 6.591, 7.752], [9.366, 3.856, 6.479], [3.839, 0.305, 6.177], [3.927, 8.188, 10.771], [5.399, 0.698, 6.574], [4.483, 3.906, 13.206], [0.399, 5.075, 11.119], [6.818, 5.721, 13.257], [2.99, 9.47, 18.274], [10.378, 1.791, 12.84], [7.51, 4.481, 12.492], [5.242, 8.067, 8.632], [7.207, 4.272, 10.911], [0.132, 2.924, 13.953], [3.756, 8.474, 9.203], [8.5, 3.417, 5.089], [6.584, 8.789, 8.009], [4.887, 1.34, 13.296], [10.207, 7.239, 15.337], [1.533, 9.385, 7.028], [3.312, 3.668, 7.322], [7.314, 9.8, 9.058], [7.078, 10.212, 14.54], [0.505, 9.265, 9.421], [5.182, 1.82, 7.764], [1.758, 9.796, 12.931], [6.952, 3.12, 13.185], [5.48, 2.786, 13.771], [1.046, 8.33, 8.207], [0.947, 9.012, 11.78], [8.194, 10.05, 22.289], [4.696, 0.985, 23.816], [6.527, 7.433, 14.901], [1.169, 0.356, 18.305], [1.166, 9.69, 20.117], [4.469, 5.878, 18.086], [8.226, 1.812, 19.433], [4.774, 9.8, 20.127], [9.75, 3.249, 19.654], [9.941, 5.918, 22.008], [1.189, 4.799, 22.293], [2.944, 0.662, 22.005], [2.942, 5.909, 21.998], [6.971, 10.335, 18.411], [9.944, 0.667, 21.997], [9.546, 7.355, 17.937], [3.021, 8.974, 16.317], [6.443, 7.385, 23.39], [1.191, 0.984, 23.818], [4.97, 9.642, 16.794], [4.69, 0.571, 18.468], [1.189, 3.426, 23.767], [3.586, 4.085, 17.925], [5.63, 2.946, 15.38], [4.688, 3.427, 23.771], [8.052, 6.03, 18.506], [2.941, 3.383, 21.811], [5.986, 2.262, 17.669], [6.358, 3.326, 19.506], [8.19, 6.238, 23.824], [1.941, 0.614, 16.486], [8.138, 7.312, 20.04], [0.922, 7.147, 19.832], [1.162, 4.616, 20.065], [9.942, 8.641, 21.81], [6.442, 8.639, 21.806], [6.48, 8.605, 19.614], [9.943, 7.388, 23.395], [4.693, 6.236, 23.812], [3.679, 7.173, 16.703], [9.944, 3.391, 21.81], [8.097, 4.536, 20.09], [2.944, 7.382, 23.386], [2.943, 8.635, 21.802], [9.944, 2.134, 23.391], [6.444, 0.666, 21.999], [6.444, 2.132, 23.395], [3.118, 3.245, 19.619], [6.819, 7.564, 17.801], [8.194, 0.984, 23.817], [1.193, 10.049, 22.288], [2.943, 2.132, 23.395], [9.888, 8.532, 19.712], [4.76, 4.538, 20.167], [8.192, 8.679, 23.763], [2.915, 8.167, 19.812], [4.692, 8.677, 23.76], [8.195, 3.426, 23.765], [4.692, 4.794, 22.292], [6.444, 5.914, 22.001], [8.193, 4.801, 22.295], [2.842, 1.335, 19.022], [7.218, 9.926, 11.944], [8.191, 9.889, 20.264], [1.195, 8.678, 23.761], [4.694, 10.048, 22.289], [4.904, 2.047, 19.932], [6.801, 8.977, 16.114], [1.195, 6.237, 23.819], [9.574, 10.365, 18.568], [6.438, 3.387, 21.814], [2.836, 6.197, 19.283], [2.919, 1.34, 15.765], [1.113, 5.638, 17.853], [3.328, 10.11, 12.623], [10.138, 5.507, 12.183], [5.238, 2.362, 16.526], [2.054, 4.721, 13.878], [6.371, 4.943, 18.148], [0.593, 4.149, 16.109], [8.774, 9.174, 16.3], [0.907, 8.887, 17.088], [4.841, 7.38, 19.521], [4.067, 1.638, 16.651], [0.286, 4.765, 17.27], [1.428, 5.878, 19.225], [6.267, 6.902, 13.679], [8.248, 0.336, 19.088], [0.567, 2.207, 18.784], [9.092, 4.755, 12.63], [3.947, 0.405, 13.568], [9.556, 4.509, 17.955]]}, "notes_on_the_results": {"known_limit": "The melt's height was fixed by an assumed volume for each oxide, mostly near its crystal's, so the added thickness largely repeats that input, and says little about which volumes suit a glass. Also, the blank's own HfO₂ opens about two Si–O–Si bridges a cell, and leaves about four more oxygens on one Si, so a gain in bridges against the blank needn't mean that a layer makes any. "}, "run_times": ["melt and quench of 2 cells with the learned potential PET-MAD, 64 runs (164 atoms): 2,351 to 4,803 s each on 4 vCPUs (AMD EPYC, Intel Xeon).", "r²SCAN relaxation, 128 runs (164 atoms): 96 to 655 s each on 16 vCPUs (AMD EPYC, Intel Xeon).", "HSE06 single point, 4 runs (164 atoms): 414 to 902 s each on 16 vCPUs (AMD EPYC, Intel Xeon)."]}